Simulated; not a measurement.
{"formula": "W3Si", "space_group": "Pm-3n", "property": "electron–phonon coupling and superconductivity", "method": {"name": "Harmonic phonons and their coupling to the electrons by linear response in r²SCAN, without spin–orbit coupling, and then the isotropic Eliashberg equations, with an assumed μ* of 0.13, the conventional value (arXiv:cond-mat/9604124), which we take at the phonons' root mean square energy", "program": "dft", "known_error": "In our tests on 39 superconductors it gave 0.3 to 5.5 times the measured transition temperature, and typically 1.3 times, on 20 its λ was typically 1.5 times the value inferred from experiment, and a few metals that hardly superconduct, or don't, got transitions of up to 12 K."}, "notes": ["The mesh of phonons stands for a supercell 15 Å wide. The electrons' smearing of 0.4 eV, with which the phonons were calculated, can hide a weak charge-density wave. For the sums over the Fermi surface, the phonons and their coupling were interpolated onto a much denser mesh.", "Spin–orbit coupling is left out, which may matter with W.", "Our own script gets the gap at 0 K, which is Δ and not 2Δ, from the isotropic transition by Mitrović's fit, the coherence length from that gap, and the penetration depth from λ and the plasma energy, as means over directions for a crystal without defects."], "caution": "Some of these results are doubtful; see the notes after them.", "structure": {"cell": {"a": 4.914}, "sites": [["W", "6c", 0.25, 0, 0.5], ["Si", "2a", 0, 0, 0]], "relaxed_in": "r²SCAN", "starting_structure": "a calculated one from the Alexandria database"}, "values": {"electron_phonon_coupling_lambda": 0.46, "lambda_by_the_element_that_moves": {"W": 0.42, "Si": 0.04}, "three_lowest_branches_share_of_lambda_percent": 11, "most_strongly_coupled_share_of_the_zone_that_gives_half_of_lambda_percent": 46, "superconducting_temperature_K": 0.9, "superconducting_temperature_at_other_mu_star_K": {"0.10": 1.7, "0.16": 0.4}, "superconducting_temperature_anisotropic_K": 0.94, "superconducting_temperature_by_mcmillans_formula_K": 1.0, "superconducting_temperature_by_allen_and_dynes_formula_K": 1.0, "superconducting_gap_meV": 0.14, "london_penetration_depth_nm": 39, "coherence_length_nm": 780, "sommerfeld_coefficient_with_phonon_enhancement_mJ_per_K2_per_mol_of_formula_units": 5.2, "states_of_both_spins_at_fermi_level_per_eV_per_atom": 0.38, "plasma_energy_eV": 6.0, "root_mean_square_fermi_speed_1e6_m_per_s": 0.74, "coupling_weighted_logarithmic_mean_phonon_energy_meV": 18, "coupling_weighted_root_mean_square_phonon_energy_meV": 21, "lambda_times_mean_square_phonon_energy_meV2": 200, "phonon_energy_below_which_half_of_lambda_lies_meV": 17, "highest_phonon_energy_meV": 41}, "measured": ["Measured: superconducting temperature 1.2 K (A15)."], "ground_state": {"method": "r²SCAN", "program": "dft", "energy_above_hull_meV_per_atom": 64, "magnetic_order": "none"}, "notes_on_the_results": {"notes": ["The anisotropic transition temperature is from equations that let the gap vary over the Fermi surface, and follow the density of states away from the Fermi level. At a quarter of that temperature, the middle 90% of the states at the Fermi level have gaps of 0.113 to 0.163 meV, a spread of 36% of their mean. With a transition under 1 K, that spread is unsure, and isn't among the values.", "With an eighth of the points on the mesh for the Fermi surface, λ comes out within 1%, and the transition within 0.1 K. The full mesh's density of states is within 3% of the converged one. The phonons' own mesh wasn't refined. The phonons were calculated directly at none of the wavevectors that would double the primitive cell, so an instability there could be missed.", "The remaining notes are on the crystal's structure and ground state.", "Learned potentials relaxed some other structures of this formula and put them higher, and DFT didn't calculate them, so one may still be lower."]}, "run_times": {"this_property": ["r²SCAN single point, 2 runs (8 atoms): 3 s (5×5×5 k-mesh) and 7 s (686 k-points) on 4 vCPUs (Intel Xeon 6975P-C).", "r²SCAN relaxation (8 atoms, 500 k-points, 2 steps): 4 s on 4 vCPUs (Intel Xeon 6975P-C).", "r²SCAN DFPT electron–phonon coupling with its ground state, Boltzmann resistivity and Eliashberg equations (8 atoms, 6×6×6 k-mesh, 3×3×3 q-mesh, 18×18×18 fine k- and q-mesh): 5.3 min on 16 vCPUs (AMD EPYC).", "Together these used 86 vCPU-minutes."]}}